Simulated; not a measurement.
{"formula": "BaCaO2", "space_group": "Pnma", "property": "point defect", "of": {"defect": "Ca on Ba's site"}, "method": {"name": "r²SCAN supercell at one k-point, searched from several starting structures in PBEsol, corrected for its size, and set against HSE06's band edges", "program": "VASP 6.6.1, with our DFT code for the band edges and the permittivity, and pydefect 0.10.1 for the correction", "known_error": "This sort of defect wasn't checked systematically, but donors' levels deeper than 0.1 eV were 0.4 eV from measured ones on average, and anion vacancies' 0.6 eV, and localised holes were up to 0.8 eV too deep; formation energies were 0.5 eV off for Schottky and Frenkel pairs, nearly all in halides, and a like calculation of neutral oxygen vacancies was 0.8 eV off."}, "notes": ["Charges from +2 to −2 were calculated, in a supercell of 64 atoms whose images lie 9.7 Å apart. There, at one mean-value k-point, away from Γ, VASP relaxed 17 defect structures with PBEsol, and then, with r²SCAN, the best at each charge that the defect held. A relaxation stops, often at its first step in the second functional, once it is predicted to gain under 4 meV more in the first or 8 meV in the second, and that gain is counted. One that runs out of steps may have up to 50 meV left. The size correction (after Kumagai and Oba) uses a static permittivity of 15.0 to 18.8 by axis.", "An electron that might trap itself beside it wasn't sought. Only the nearest neighbours are listed, so longer bonds may be left out. HSE06 often makes so wide a gap too narrow, by a few tenths of an eV or, in the widest, by over 2 eV, so levels may lie further from one edge or both than is given, and one just inside the true gap may be missed. The edges' error also passes into the formation energies of charged states, and of those with a shallow or localised carrier.", "The remaining notes are on the crystal's structure and ground state.", "The gap in r²SCAN is typically 20 to 30% too narrow, by our tests."], "caution": "Some of these results are doubtful; see the notes after them.", "structure": {"cell": {"a": 6.256, "b": 3.713, "c": 12.127}, "sites": [["Ba", "4c", 0.0896, 0.25, 0.1421], ["Ca", "4c", 0.413, 0.25, 0.8926], ["O", "4c", 0.1561, 0.25, 0.752], ["O", "4c", 0.2158, 0.25, 0.4817]], "relaxed_in": "r²SCAN", "starting_structure": "a calculated one from the Materials Project"}, "values": {"host_band_gap_eV": 4.27, "stable_charges": [1, 0], "transition_levels": [{"charges": "+1/0", "above_valence_band_eV": 0.65, "below_conduction_band_eV": 3.62, "kind": "hole localised at the defect"}], "formation_energy_with_fermi_level_at_valence_band_top_eV": {"+2": 0.21, "+1": 0.21, "0": 0.86}, "formation_energy_with_fermi_level_in_mid_gap_eV": 0.86, "growth_for_these_energies": {"favours_the_defect": "most", "chemical_potentials_from_elements_at_0_K_eV": {"Ca": -0.92, "Ba": 0.0}, "in_equilibrium_with": ["the phases into which the crystal would decompose, in its place", "solid BaO from the Materials Project", "solid CaO from the Materials Project"]}, "unpaired_electrons": {"+1": 1, "0": 0}, "capture_of_a_carrier": {"charge_before": 1, "captures": "electron", "zero_phonon_line_eV": 3.62, "relaxation_energy_eV": 1.02, "mean_phonon_energy_meV": 46, "huang_rhys_factor": 22.4, "classical_barrier_to_nonradiative_capture_eV": 1.65, "emission_peak_if_radiative_eV": 2.6, "emission_width_at_300_K_eV": 0.6}}, "ground_state": {"method": "r²SCAN", "program": "our DFT code", "energy_above_hull_meV_per_atom": 59, "magnetic_order": "none"}, "notes_on_the_results": {"notes": ["Aligned by the mean electrostatic potential, HSE06's valence-band top lies 0.72 eV below r²SCAN's, and its conduction-band bottom 0.33 eV above r²SCAN's, whose gap is 3.22 eV with the supercell's settings. Unless it is said below, a deep level stays put while those edges move, so its depth changes by that edge's shift.", "At the level (+1/0) the hole is localised on a pair of O that were 3.03 Å apart. Its energy is taken from the orbital that it empties, in the distorted cell with that orbital filled, since r²SCAN would spread it out, and moves with the valence-band top from r²SCAN to HSE06.", "At a charge of 0, it has 5 O at 2.33 to 2.83 Å, where Ba had 7 O at 2.73 to 2.95 Å (of which 2 O are now 3.16 Å away), and lies 0.3 Å off the site. At a charge of +1 the defect has the localised hole. It is shared by two O, which close from 3.03 to 2.65 Å and hold 50% and 34% of its orbital.", "At a charge of +2 it or the atoms near it can rearrange, but the best such structure that was found misses being stable by 0.00 eV where it comes nearest: it has 6 O at 2.34 to 2.55 Å, where Ba had 7 O at 2.73 to 2.95 Å (of which 1 O is now 3.26 Å away), and lies 0.4 Å off the site, and 2 O atoms have moved 0.8 to 0.9 Å towards the defect's site, and two O have formed a bond of 1.54 Å.", "These energies put the crystal 59 meV per atom above its competing phases of other formulas, so it is taken as level with them, which narrows the chemical potentials' range or fixes them.", "At a charge of +1 the defect can capture an electron from the conduction-band bottom, which frees 3.62 eV. The atoms then move, by 2.7 amu^½ Å in mass-weighted distance, and give 1.02 eV to phonons, so the emission peaks at 2.60 eV. Of that relaxation, 0.34 eV is the correction for the cell's size, mostly for the ions' polarisation beyond it. The motion and its forces are only those within the cell. By the forces that set off that motion, the phonons' mean energy is 46 meV, and so the Huang–Rhys factor is 22. That makes the band 0.51 eV wide at half its height in the cold, and 0.60 eV at 300 K. The two states' parabolas cross 1.6 eV up, which is the classical barrier to capture without light. Any error in HSE06's gap passes into these energies. Stiff modes rule the phonons' mean energy, so the Huang–Rhys factor is a lower bound. In our tests in GaN, this method's emission peaks were 0.15 to 0.9 eV too low.", "By this method a hole also traps itself in the perfect crystal, by 0.44 eV, so no more than the rest of its depth binds it to the defect.", "O₂ is taken as no richer than at 1000 K and 1 bar, and all else is at 0 K. No growth is in equilibrium with so unstable a crystal. Its own atoms' chemical potentials are on average 0.06 eV higher than those that are used, and one element's may be many times that, which would shift the formation energies, but not the levels."]}, "run_times": {"this_property": ["Our DFT code, r²SCAN single point (16 atoms, 30 k-points): 11 s on 4 vCPUs (AMD EPYC).", "Our DFT code, HSE06 single point with band energies (16 atoms, 30 k-points, bands at 1 k-point): 40 s on 16 vCPUs (AMD EPYC).", "Our DFT code, r²SCAN single point with band energies (16 atoms, 64 k-points, bands at 4 k-points): 14 s on 4 vCPUs (AMD EPYC).", "Our DFT code, r²SCAN DFPT Γ-point phonons, permittivity and Born charges with their ground state (16 atoms, 30 k-points, further k-points of its own for the field's response): 34 s on 16 vCPUs (AMD EPYC).", "pydefect, finite-size charge corrections, 20 runs: 2 to 4 s each on 4 vCPUs (AMD EPYC), summing to 57 s.", "Its runs, timed or not, include those on the perfect crystal, and any on an element, but not those behind its hull of competing phases."]}}